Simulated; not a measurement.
{"formula": "La3Pd2Au9", "space_group": "Immm", "property": "Bader charges", "method": {"name": "r²SCAN, with Bader's analysis of the density", "program": "our DFT code", "known_error": "In our tests on over 100 crystals, our DFT code's and VASP's mean charges of an element differed by 0.01 e in the median, and by about 0.3 e at most, in perchlorates, where our DFT code's match a calculation with all the electrons."}, "notes": ["Sites are numbered by element in the order of the structure's list, and are given only where an element's atoms differ by 0.05 e or more.", "A Bader charge is not an oxidation state: in a salt it's usually smaller, and in an alloy it also counts how the atoms share the space.", "Our own script averages the atoms' charges, and gives any maximum of the density on a bond between two like atoms of a non-metal or metalloid to those atoms.", "Electrons between the atoms, as in an electride, count as an atom's unless the density has a maximum there.", "The values leave out spin–orbit coupling."], "structure": {"cell": {"a": 4.607, "b": 9.97, "c": 13.026}, "sites": [["La", "2a", 0, 0, 0], ["La", "4i", 0, 0, 0.3043], ["Pd", "4h", 0, 0.1669, 0.5], ["Au", "2d", 0.5, 0, 0.5], ["Au", "8l", 0, 0.2766, 0.1234], ["Au", "8l", 0, 0.3636, 0.3389]], "relaxed_in": "r²SCAN", "starting_structure": "a calculated one from the Alexandria database"}, "values": {"mean_charges_e": {"La": 1.74, "Pd": -0.22, "Au": -0.53}, "charges_of_unlike_sites_e": {"Au1": -0.39, "Au2": -0.49, "Au3": -0.61}, "mean_basin_volumes_Å3": {"La": 21.2, "Pd": 17.5, "Au": 22.3}}, "ground_state": {"method": "r²SCAN", "program": "our DFT code", "energy_above_hull_meV_per_atom": 43, "magnetic_order": "none"}, "run_times": {"this_property": ["Our DFT code, r²SCAN single point with Bader charges (14 atoms, 288 k-points): 23 s on 16 vCPUs (Intel Xeon)."]}}